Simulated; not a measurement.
{"formula": "CsSrCu2Cl6", "space_group": "P-1", "property": "magnetic ground state among collinear orders", "method": {"name": "r²SCAN+U+rVV10 (U = 3 eV on Cu)", "program": "dft", "known_error": "It can choose the wrong order, or give one to a crystal that really has none, and on three antiferromagnets of divalent Cu in our tests, r²SCAN with a U made the strongest coupling 1.3 to 1.9 times the measured one. Its competing phases and elements may have used any of our builds. Put on one zero, their energies agreed within 0.13 meV per atom in nine of ten, but about one magnetic run in fifty ended in another state."}, "notes": ["The moments are spins alone, and a site's is that within a sphere whose radius is about 0.4 of its atom's shortest bond.", "A label such as Cu2 counts that element's sites, in the structure's order.", "In our tests on five chlorides and bromides, the gap in r²SCAN with a U was up to 1.5 eV too narrow."], "caution": "Some of these results are doubtful; see the notes after them.", "structure": {"cell": {"a": 7.663, "b": 8.57, "c": 9.062, "alpha": 98.33, "beta": 104.83, "gamma": 106.9}, "sites": [["Cs", "2i", 0.2423, 0.2226, 0.3353], ["Sr", "2i", 0.2111, 0.5297, 0.8593], ["Cu", "2i", 0.2593, 0.0785, 0.8044], ["Cu", "2i", 0.2881, 0.7967, 0.4202], ["Cl", "2i", 0.0382, 0.1796, 0.6485], ["Cl", "2i", 0.1964, 0.8661, 0.9235], ["Cl", "2i", 0.2055, 0.5935, 0.1921], ["Cl", "2i", 0.2717, 0.5935, 0.5712], ["Cl", "2i", 0.3753, 0.3036, 0.016], ["Cl", "2i", 0.4271, 0.0279, 0.6389]], "relaxed_in": "r²SCAN+U+rVV10 (U = 3 eV on Cu)", "starting_structure": "a calculated one from the Alexandria database"}, "values": {"magnetic_order": "ferromagnetic", "kind_of_order_is_decided_in_this_method": false, "net_moment_μB_per_formula_unit": 1.0, "magnetisation_T": 0.044, "site_moments_μB": {"Cu2": 0.36, "Cu1": 0.28, "Cl3": 0.05, "Cl2": 0.04, "Cl1": 0.04, "Cl6": 0.12}, "list_of_orders": [{"order": "parallel spins", "energy_meV_per_magnetic_atom": 0}, {"order": "spins opposed in none of the Cu2–Cu2 pairs at 3.79 Å, none of the Cu1–Cu2 pairs at 4.41 Å, none at 4.66 Å, all of the Cu1–Cu1 pairs at 5.06 Å and all of the Cu2–Cu2 pairs at 6.31 Å", "energy_meV_per_magnetic_atom": 0.1}, {"order": "spins opposed in none of the Cu2–Cu2 pairs at 3.79 Å, none of the Cu1–Cu2 pairs at 4.41 Å, none at 4.66 Å, none of the Cu1–Cu1 pairs at 5.06 Å and all of the Cu2–Cu2 pairs at 6.31 Å", "energy_meV_per_magnetic_atom": 0.3}, {"order": "spins opposed in none of the Cu2–Cu2 pairs at 3.79 Å, none of the Cu1–Cu2 pairs at 4.41 Å, all at 4.66 Å, none of the Cu1–Cu1 pairs at 5.06 Å and all of the Cu2–Cu2 pairs at 6.31 Å", "energy_meV_per_magnetic_atom": 5.6}]}, "ground_state": {"method": "r²SCAN+U+rVV10", "program": "dft", "energy_above_hull_meV_per_atom": 59}, "notes_on_the_results": {"notes": ["By their coarse meshes of k-points, the list's energies can be several meV off.", "The crystal's relaxation began in space group C2/c with 20 atoms in the primitive cell, and didn't keep that symmetry.", "The magnetic order is undecided, since the lowest states are too close to rank with confidence. One of them has opposed spins and no net moment, and the values are for another. The pairs that Cl bridges at over 140° are Cu–Cl–Cu at 4.66 Å (147°).", "This is the lowest state found from 35 collinear starts. The list's distances and energies, per Cu, are from rougher runs with fewer k-points, on one structure close to the final one. The list leaves out further states, from +3.4 up.", "Parallel spins gain 247 meV per Cu by a distortion that changes the crystal's symmetry, to which an opposed order led.", "The electrons with a U may settle in several states, and this is the lowest that a search found in this cell."]}}